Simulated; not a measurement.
{"formula": "CaMgAu2Al2", "space_group": "P-3m1", "property": "Bader charges", "method": {"name": "r²SCAN, with Bader's analysis of the density", "program": "our DFT code", "known_error": "In our tests on over 100 crystals, our DFT code's and VASP's mean charges of an element differed by 0.01 e in the median, and by about 0.3 e at most, in perchlorates, where our DFT code's match a calculation with all the electrons."}, "notes": ["A Bader charge is not an oxidation state: in a salt it's usually smaller, and in an alloy it also counts how the atoms share the space.", "Our own script averages the atoms' charges, and gives any maximum of the density on a bond between two like atoms of a non-metal or metalloid to those atoms.", "Electrons between the atoms, as in an electride, count as an atom's unless the density has a maximum there.", "The values leave out spin–orbit coupling."], "structure": {"cell": {"a": 4.434, "c": 7.136}, "sites": [["Ca", "1a", 0, 0, 0], ["Mg", "1b", 0, 0, 0.5], ["Au", "2d", "1/3", "2/3", 0.2967], ["Al", "2d", "1/3", "2/3", 0.6974]], "relaxed_in": "r²SCAN", "starting_structure": "a calculated one from the Alexandria database"}, "values": {"mean_charges_e": {"Ca": 1.44, "Mg": 1.6, "Au": -2.8, "Al": 1.28}, "mean_basin_volumes_Å3": {"Ca": 14.7, "Mg": 5.9, "Au": 37.9, "Al": 12.5}}, "ground_state": {"method": "r²SCAN", "program": "our DFT code", "energy_above_hull_meV_per_atom": 19, "magnetic_order": "none"}, "run_times": {"this_property": ["Our DFT code, r²SCAN single point with Bader charges (6 atoms, 847 k-points): 16 s on 4 vCPUs (AMD EPYC)."]}}